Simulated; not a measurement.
{"formula": "BaCa2RuO5", "space_group": "Immm", "property": "plasma frequency and Fermi velocity", "method": {"name": "r²SCAN", "program": "The DFT code and BoltzTraP2 26.3.1", "known_error": "In our tests on 28 metals, its plasma frequencies missed the measured ones by 13% in the median and were mostly too high, most of all in the magnets Fe and FeSn, at 1.7 and 2.6 times the measured."}, "notes": ["BoltzTraP2 interpolated the bands from 678 irreducible k-points. The sums over the Fermi surface are at 300 K, without spin–orbit coupling. The plasma frequency is Drude's, unscreened. All electrons are taken to have one mean free path λ, which isn't calculated. Correlations that make electrons heavier are left out.", "These are the figures of the magnetic order that is given, and can change much with that order.", "The remaining notes are on the crystal's structure and ground state.", "Without a U, r²SCAN can turn an insulating oxide or halide with moments into a metal.", "r²SCAN can give a metal moments that are too large, or that the real one lacks, and can choose the wrong order."], "caution": "Some of these results are doubtful; see the notes after them.", "structure": {"cell": {"a": 3.872, "b": 5.803, "c": 11.128}, "sites": [["Ba", "2a", 0, 0, 0], ["Ca", "4j", 0.5, 0, 0.2878], ["Ru", "2c", 0.5, 0.5, 0], ["O", "2d", 0.5, 0, 0.5], ["O", "8l", 0, 0.2356, 0.3661]], "relaxed_in": "r²SCAN", "starting_structure": "a calculated one, made by putting other elements into a structure from the Materials Project or the Crystallography Open Database and relaxing it with the learned potential PET-OMat"}, "values": {"plasma_frequency_eV": 1.82, "rms_fermi_velocity_1e5_m_per_s": 4.22, "resistivity_times_mean_free_path_1e-16_ohm_m2": 62.3, "lowest_plasma_frequency_eV": 0.11, "highest_plasma_frequency_eV": 3.15, "resistivity_times_mean_free_path_along_best_axis_1e-16_ohm_m2": 20.9, "resistivity_times_mean_free_path_along_worst_axis_1e-16_ohm_m2": null}, "ground_state": {"method": "r²SCAN", "program": "dft", "energy_above_hull_meV_per_atom": 39, "magnetic_order": "antiferromagnetic"}, "notes_on_the_results": {"notes": ["The plasma frequency is 3.15 eV along a, 0.19 along c and 0.11 along b, with a root mean square of 1.82. On their own k-mesh, these sums have 0.099 states per eV and atom at the Fermi level.", "The resistivity times λ is 20.9 × 10⁻¹⁶ Ω m² along a, 5400 along c and 17000 along b, with a harmonic mean of 62.3. A product of over 999 isn't given as a value, since it is only rough, and the k-mesh's noise can make it far too low.", "A plasma frequency under 0.2 eV may be mostly the k-mesh's noise.", "Its free electrons move almost only along one direction. Such a metal often opens a gap by a Peierls distortion, which needs a larger cell or less symmetry than the relaxation allows.", "The remaining notes are on the crystal's structure and ground state.", "The ground state leaves out spin–orbit coupling, which is strong on Ru, and can change or remove the moments, and with them the order and any gap."]}, "run_times": {"this_property": ["r²SCAN single point with band energies, 5 runs (18 atoms, 432 k-points, spin-polarised): from 38 s (bands at 96 k-points) to 83 s (bands at 678 k-points) on 16 vCPUs (AMD EPYC), summing to 5.4 min.", "BoltzTraP2, band interpolation and Boltzmann transport, 3 runs (18 atoms, 8 bands): from 3 s (96 irreducible k-points) to 4 s (678 irreducible k-points) on 4 vCPUs (Intel Xeon), summing to 10 s.", "Together these used 87 vCPU-minutes."]}}